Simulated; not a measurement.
{"formula": "Mo2Zn", "space_group": "P-3m1", "property": "relaxed structure and formation energy", "method": {"name": "r²SCAN", "program": "dft", "known_error": "On alloys and other crystals with few anions or none in our tests, it missed measured formation enthalpies by 0.05 eV per atom and volumes by 1.5% on average. Its competing phases and elements may have used any of our builds. Put on one zero, their energies agreed within 0.13 meV per atom in nine of ten, but about one magnetic run in fifty ended in another state."}, "notes": ["A learned potential took the relaxation's first steps, and DFT finished it. No distortion of lower symmetry was looked for, except any that an order of spins or orbitals brings, so the crystal may be unstable against one.", "The hull is built from a list of measured and predicted phases of these elements, in the same method. Most of those were relaxed by a learned potential and then loosely by DFT, which in a few left the potential's cell as it was.", "In our tests the cohesive energies of 22 transition metals missed by 0.4 eV per atom on average, and a compound carries its elements' errors in proportion.", "The states at the Fermi level are averaged over about 0.1 eV.", "The formation energy is relative to bcc Mo and hcp Zn.", "Our list of phases has no other structure of this formula, so none was compared."], "values": {"formation_energy_eV_per_atom": 0.061, "energy_above_hull_meV_per_atom": 96, "cohesive_energy_eV_per_atom": 4.18, "band_gap_eV": 0.0, "states_at_fermi_level_per_eV_per_atom": 0.32, "unenhanced_sommerfeld_coefficient_mJ_per_K2_per_mol_of_atoms": 0.76, "density_g_per_cm3": 9.43, "volume_Å3_per_atom": 15.1, "magnetic_order": "none", "dimensions_of_bonding": 3, "is_polar": false, "nearest_neighbours_Å": {"Mo–Mo": 2.66, "Zn–Zn": 2.66}, "neighbours": {"Mo": "8 Mo (5 at 2.66 and 3 at 3.22 Å) and 6 Zn (3 at 2.74 and 3 at 3.06 Å)", "Zn": "2 Zn at 2.66 Å and 12 Mo (6 at 2.74 and 6 at 3.06 Å)"}, "lowest_mixture_of_other_formulas": [{"formula": "Mo", "share_of_atoms": 0.556}, {"formula": "MoZn3", "space_group": "Pm-3m", "share_of_atoms": 0.444, "formation_energy_eV_per_atom": -0.078, "structure_is_from": "OQMD"}], "energy_above_that_mixture_meV_per_atom": 96}, "structure": {"cell": {"a": 4.437, "c": 2.656}, "sites": [["Mo", "2d", "1/3", "2/3", 0.3685], ["Zn", "1a", 0, 0, 0]], "relaxed_in": "r²SCAN", "before_relaxation": {"source": "a calculated one from the Alexandria database", "space_group": "P-3m1", "cell": {"a": 4.471, "c": 2.669}, "sites": [["Mo", "2d", "1/3", "2/3", 0.3677], ["Zn", "1a", 0, 0, 0]]}}, "notes_on_the_results": {"notes": ["No lower state came from starting with parallel spins."]}, "run_times": {"relaxation_and_ground_state": ["The learned potential PET-MAD, first guess at the structure, which DFT may not use (3 atoms): 11 s on 4 vCPUs (Intel Xeon).", "r²SCAN single point, 4 runs (3 atoms): from 4 s (832 k-points, light settings) to 7 s (832 k-points, spin-polarised, light settings) on 4 vCPUs (Intel Xeon), summing to 21 s.", "r²SCAN relaxation (3 atoms, 1,050 k-points, 5 steps): 9 s on 4 vCPUs (Intel Xeon).", "r²SCAN relaxation (3 atoms, 4,500 k-points, 6 steps): 11 s on 16 vCPUs (Intel Xeon).", "r²SCAN single point with band energies (3 atoms, 1,125 k-points, bands at 480 k-points): 8 s on 4 vCPUs (Intel Xeon).", "Together these used 6.2 vCPU-minutes."]}}